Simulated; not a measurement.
{"formula": "Pd", "space_group": "Fm-3m", "property": "dilute substitutional solute", "of": {"solute": "P"}, "method": {"name": "r²SCAN supercell, relaxed in a fixed cell and corrected for its strain", "program": "dft", "known_error": "In pure non-magnetic metals, plain r²SCAN missed 22 measured heats of solution by 0.13 eV on average and up to 0.5, 32 changes of volume by 0.6 Å³ and up to 3.8, with transition metals' the worst, and 18 bindings with a vacancy by 0.07 eV and up to 0.2, and all three heats at saturation were 0.3 to 0.7 eV too high; no magnet was checked in this functional."}, "notes": ["One atom of P took the place of one of Pd in a ferromagnetic supercell of 48 atoms that repeats every 9.6 Å, and the atoms were relaxed in the fixed cell.", "No site between the atoms was calculated. Each relaxation kept its starting symmetry, so a lower form with less would have been missed. Zero-point motion and the entropy of vibrations are left out."], "caution": "The crystal's structure or ground state is in some doubt; see the notes after the results.", "values": {"replaces": "Pd", "heat_of_solution_from_its_element_eV": -0.64, "heat_of_solution_at_saturation_eV": 1.67, "change_of_volume_Å3_per_solute_atom": -3.3}, "structure": {"cell": {"a": 3.912}, "sites": [["Pd", "4a", 0, 0, 0]], "relaxed_in": "r²SCAN", "starting_structure": "a measured one from the Crystallography Open Database"}, "ground_state": {"method": "r²SCAN", "program": "dft", "energy_above_hull_meV_per_atom": 0, "magnetic_order": "ferromagnetic"}, "notes_on_the_results": {"notes": ["Its heat of solution is −0.64 eV, counted from black P (space group Cmce; measured enthalpies start from red P or else from white P, which lies higher), so dissolving it gives off heat. At saturation the heat is 1.67 eV, with a chemical potential, counted from the element at 0 K, of −2.32 eV for P, in equilibrium with solid Pd₆P from the Materials Project. The higher that is, the less dissolves.", "Relaxing moves the nearest atoms: 12 Pd by 0.04 Å inwards on average. By the cell's stress and the host's bulk modulus, each atom of P would shrink the crystal by 3.3 Å³, or 22% of a mean atom's volume. The P has next to no moment. It changes the crystal's net moment by −3.30 μB.", "The remaining notes are on the crystal's structure and ground state.", "Learned potentials relaxed some other structures of this formula and put them higher, and DFT didn't calculate them, so one may still be lower.", "DFT often gives a metal weak moments that the real one lacks, so this one's may not be real."]}, "run_times": {"this_property": ["Choice of a supercell: 4 s on 16 vCPUs (AMD EPYC).", "r²SCAN single point, 3 runs (1 atom, 10,368 k-points, spin-polarised): 42 to 52 s each on 4 vCPUs (AMD EPYC), summing to 2.3 min.", "r²SCAN single point (48 atoms, 6×6×6 k-mesh, spin-polarised): 5.5 min on 16 vCPUs (AMD EPYC).", "r²SCAN relaxation in a fixed cell, 2 runs (48 atoms, 3×3×3 k-mesh, spin-polarised, 4 steps): 69 s to 1.7 min each on 16 vCPUs.", "Together these used 2.4 vCPU-hours.", "Its runs, timed or not, include those on the perfect crystal, but not any shared ones behind its elements' energies and its competing phases."]}}